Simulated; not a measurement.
{"material": "amorphous SiO₂/largely crystalline HfO₂ with an oxide layer of 75% Sn and 25% Ga", "family": "dipole layers between amorphous silica and largely crystalline hafnia", "design": {"dopant": "Sn", "codopant": "Ga", "share": 25}, "added_cations_1e14_per_cm2": {"Ga": 1.81, "Sn": 5.44}, "method": "Learned potentials made this structure. NEP89 quenched the two films, and PET-MAD relaxed them, and then, with every mass set to 25 u, melted the middle of the stack at 5000 K, held it at 3200 K for 4.5 ps, cooled it to 1400 K in 9 ps and then to 100 K, and relaxed it. r²SCAN at 500 eV (PAW, Γ point, dipole correction) then relaxed it for up to 12 steps, towards 0.12 eV/Å. Atoms tagged 0 stayed where the potentials put them, and those tagged 2 moved as one body. The undoped stacks' and crystalline oxides' values were calculated beforehand in the DFT code, with the same PAW files. A threshold shift is the vacuum step of a blank, which is the same stack with a layer of HfO₂, less this stack's.", "check_against_measurements": "This method missed its check: for six elements, differences between mean shifts were 0.32 V off, where 0.25 was allowed and predicting no change gives 0.44. That supports a large change's direction, and not its size. The other quantities are unchecked. No measured shift was compared for Ga. No measured shift was compared for Sn.", "limits": "There is no silicon channel, gate metal or fixed charge, and the layer was put at the interface by hand. The potentials have no explicit long-range electrostatics. PET-MAD's energies favour large dipoles more than r²SCAN's do, so it probably exaggerates differences between layers. The slab's free faces can set its gap. The melt's height is fixed by an assumed volume for each oxide, which the added thickness mostly repeats.", "note": "This is one small glass. Its step scatters from glass to glass by 0.6 to 1.2 V, depending on the layer, so only the mean of many is a prediction. A state's shares are as the DFT code divides it among the atoms, and another division would give other shares.", "zero_of_the_shifts": "The blank only adds HfO₂ to HfO₂, which should shift nothing, yet its vacuum step lies 0.26 ± 0.05 V from that of the stack with no layer, for an unknown cause. So the zero of these shifts is unsure by about that much, and those from the blank were mostly more negative than the measured ones.", "threshold_shift_of_all_cells_V": {"mean": 0.114, "standard_error": 0.069, "cells": 120, "mean_from_the_stack_with_no_layer": 0.375}, "r2SCAN": {"vacuum_step_hafnia_less_silica_eV": -2.275, "slab_gap_eV": 2.11, "highest_filled_state_shares": {"Si": 0.02, "O": 0.96, "Hf": 0.0, "Sn": 0.01, "Ga": 0.01}, "lowest_empty_state_shares": {"Si": 0.01, "O": 0.52, "Hf": 0.05, "Sn": 0.4, "Ga": 0.02}, "threshold_shift_V": 0.358, "largest_force_left_eV_per_angstrom": 0.816, "dopants": {"Ga": {"effective_coordination_number": 3.96, "oxygen_bond_angstrom": 1.862, "share_of_its_oxygens_on_Si": 0.12, "share_of_its_oxygens_on_Hf": 0.62}, "Sn": {"effective_coordination_number": 4.98, "oxygen_bond_angstrom": 2.028, "share_of_its_oxygens_on_Si": 0.44, "share_of_its_oxygens_on_Hf": 0.52}}, "Si_O_Si_bridges": 42, "oxygens_on_one_Si": 13, "O_O_bonds": 0}, "structure_from_the_learned_potentials": {"cell_angstrom": [10.5, 10.5, 29.0], "elements": "Si Si O O Si O Si O O O O O Si O O O Si O O O O Si O O Si O O O O O Si O O O O O O Si O O Si O O O Si O O O O O O Si O Si O O O Si O Si Si O Si Si Si Si Si O Si O Si O O O O Hf O Hf O O Hf O O Hf Hf Hf O Hf Hf O Hf O O O O O O O O Hf Hf O O O Hf Hf O Hf O O O O O Hf O O Hf Hf O O O Hf O O O O O Hf O O O Hf Hf O O O O Hf Hf Hf O O O O O O O O Sn Ga Sn O O O O O Sn Sn Ga O O O O Sn Sn O O", "tags": "11101100101010010100111100111001100011101110011100100000011110100000011022212222111112112111122221212221221222112112221111211121112221221121212111111111111111111111111", "positions_angstrom": [[9.518, 8.838, 11.038], [0.241, 5.68, 15.399], [9.614, 7.828, 9.803], [8.092, 8.083, 7.71], [0.115, 2.446, 8.967], [9.682, 7.924, 12.384], [3.524, 4.917, 7.735], [3.116, 3.634, 6.791], [3.32, 0.53, 10.79], [4.098, 6.416, 5.243], [4.291, 4.81, 11.876], [0.769, 2.7, 5.814], [2.638, 0.742, 12.246], [2.774, 8.664, 6.213], [2.64, 6.227, 7.376], [7.612, 1.614, 9.726], [5.498, 5.743, 5.875], [0.065, 3.193, 10.424], [1.29, 6.825, 5.287], [4.812, 10.078, 5.807], [5.194, 9.274, 10.066], [3.306, 5.443, 10.73], [1.741, 5.425, 11.161], [6.461, 0.697, 12.073], [6.309, 0.128, 6.001], [5.06, 5.32, 7.382], [5.024, 7.988, 12.392], [6.678, 7.04, 10.505], [3.378, 4.589, 9.307], [6.863, 2.955, 7.445], [2.055, 2.389, 6.77], [5.132, 1.512, 9.238], [2.465, 9.718, 12.902], [10.346, 6.828, 7.629], [1.585, 2.335, 8.328], [8.13, 5.674, 8.723], [1.211, 1.504, 12.138], [7.763, 0.814, 11.167], [9.028, 1.515, 11.947], [6.619, 6.899, 5.819], [10.437, 1.709, 11.182], [10.341, 0.985, 9.673], [9.039, 5.573, 11.176], [3.594, 10.123, 8.242], [2.75, 7.057, 5.982], [9.917, 5.597, 14.008], [6.684, 4.465, 10.937], [8.243, 9.78, 10.865], [6.418, 1.572, 5.242], [9.166, 7.465, 5.388], [4.105, 1.944, 18.028], [3.431, 10.082, 6.636], [10.021, 4.987, 5.877], [7.791, 7.989, 6.102], [2.642, 0.963, 6.272], [6.151, 4.342, 5.268], [6.517, 0.387, 7.586], [5.235, 7.8, 10.814], [0.444, 9.607, 11.339], [4.349, 0.104, 9.606], [5.838, 4.469, 12.382], [9.66, 3.036, 7.797], [7.634, 5.665, 10.394], [9.029, 7.041, 8.549], [10.364, 6.546, 6.018], [6.956, 3.012, 5.811], [6.589, 1.735, 8.472], [8.534, 3.008, 5.415], [9.867, 3.431, 6.222], [9.47, 2.304, 18.238], [0.899, 8.898, 12.786], [7.341, 9.453, 5.549], [5.982, 7.462, 23.752], [8.375, 9.211, 21.744], [3.175, 0.461, 23.699], [3.276, 2.084, 16.134], [5.653, 2.212, 21.941], [9.792, 0.458, 22.23], [5.982, 0.462, 23.752], [3.125, 9.213, 21.742], [0.242, 7.36, 18.426], [5.184, 9.859, 14.46], [1.795, 0.54, 19.766], [2.831, 2.34, 19.609], [5.664, 7.65, 18.22], [7.126, 9.211, 23.329], [9.544, 5.727, 18.571], [8.025, 2.382, 19.612], [4.54, 7.462, 22.225], [3.664, 4.048, 16.596], [2.84, 9.197, 19.612], [7.018, 0.481, 19.98], [1.605, 7.438, 12.889], [5.653, 5.711, 21.94], [3.124, 2.213, 21.743], [0.733, 0.458, 23.755], [3.124, 5.715, 21.743], [10.124, 0.052, 16.617], [8.423, 3.963, 23.704], [5.497, 3.849, 17.831], [1.878, 5.709, 23.33], [5.982, 3.963, 23.754], [0.403, 9.21, 21.942], [4.305, 9.231, 18.186], [7.127, 5.711, 23.33], [1.878, 2.21, 23.33], [1.723, 4.082, 19.735], [7.127, 2.211, 23.33], [0.732, 3.96, 23.758], [3.173, 3.962, 23.698], [4.339, 7.463, 20.089], [1.801, 7.425, 19.881], [8.374, 2.213, 21.746], [1.112, 9.376, 15.872], [9.162, 8.587, 17.946], [3.174, 7.462, 23.701], [9.79, 7.459, 22.23], [4.541, 3.963, 22.226], [4.279, 0.479, 20.145], [9.467, 3.858, 20.188], [6.443, 4.555, 16.366], [3.039, 5.765, 19.592], [0.402, 5.71, 21.943], [5.898, 3.093, 13.19], [7.101, 7.275, 19.559], [9.646, 7.709, 20.197], [0.402, 2.21, 21.945], [5.569, 0.463, 18.577], [4.478, 5.99, 17.969], [1.365, 9.169, 18.077], [0.734, 7.46, 23.755], [1.879, 9.208, 23.329], [9.79, 3.959, 22.231], [0.248, 9.501, 14.131], [8.423, 7.462, 23.705], [8.424, 0.46, 23.703], [4.275, 3.954, 19.931], [8.22, 9.162, 19.624], [4.542, 0.463, 22.227], [0.147, 3.988, 18.313], [5.652, 9.212, 21.939], [1.826, 5.912, 17.876], [8.374, 5.714, 21.745], [6.614, 2.142, 18.106], [0.135, 7.178, 16.202], [1.776, 5.392, 14.944], [10.352, 4.479, 16.42], [2.317, 0.418, 15.861], [0.295, 0.667, 18.341], [6.285, 5.867, 15.125], [3.119, 5.992, 16.206], [3.971, 6.893, 10.295], [7.011, 4.255, 19.35], [2.76, 8.093, 15.627], [3.494, 1.596, 13.304], [6.818, 9.45, 17.963], [8.083, 8.94, 16.125], [0.161, 6.073, 12.233], [8.151, 5.66, 19.801], [5.102, 1.768, 15.619], [9.563, 0.287, 19.956], [4.548, 6.53, 14.897], [6.547, 5.576, 13.356], [3.983, 8.362, 13.996], [5.428, 1.228, 13.692], [1.546, 2.312, 17.876], [6.68, 7.258, 16.443]]}, "structure_after_r2SCAN": {"cell_angstrom": [10.5, 10.5, 29.0], "elements": "Si Si O O Si O Si O O O O O Si O O O Si O O O O Si O O Si O O O O O Si O O O O O O Si O O Si O O O Si O O O O O O Si O Si O O O Si O Si Si O Si Si Si Si Si O Si O Si O O O O Hf O Hf O O Hf O O Hf Hf Hf O Hf Hf O Hf O O O O O O O O Hf Hf O O O Hf Hf O Hf O O O O O Hf O O Hf Hf O O O Hf O O O O O Hf O O O Hf Hf O O O O Hf Hf Hf O O O O O O O O Sn Ga Sn O O O O O Sn Sn Ga O O O O Sn Sn O O", "tags": "11101100101010010100111100111001100011101110011100100000011110100000011022212222111112112111122221212221221222112112221111211121112221221121212111111111111111111111111", "positions_angstrom": [[9.457, 8.925, 10.932], [0.489, 5.876, 15.151], [9.666, 7.861, 9.771], [8.092, 8.083, 7.71], [0.122, 2.476, 8.955], [9.587, 8.001, 12.295], [3.524, 4.917, 7.735], [3.116, 3.634, 6.791], [3.353, 0.398, 10.939], [4.098, 6.416, 5.243], [4.316, 4.911, 11.838], [0.769, 2.7, 5.814], [2.62, 0.794, 12.343], [2.774, 8.664, 6.213], [2.64, 6.227, 7.376], [7.679, 1.71, 9.66], [5.498, 5.743, 5.875], [0.069, 3.239, 10.412], [1.29, 6.825, 5.287], [4.812, 10.078, 5.807], [5.233, 9.28, 9.997], [3.341, 5.467, 10.642], [1.78, 5.454, 11.072], [6.472, 0.812, 11.912], [6.309, 0.128, 6.001], [5.06, 5.32, 7.382], [5.028, 7.903, 12.23], [6.69, 7.033, 10.408], [3.409, 4.536, 9.295], [6.863, 2.955, 7.445], [2.055, 2.389, 6.77], [5.149, 1.493, 9.297], [2.22, 9.886, 13.223], [10.346, 6.828, 7.629], [1.585, 2.335, 8.328], [8.13, 5.674, 8.723], [1.247, 1.612, 12.133], [7.807, 0.892, 11.062], [9.052, 1.528, 11.924], [6.619, 6.899, 5.819], [10.463, 1.757, 11.163], [10.361, 1.016, 9.671], [9.014, 5.595, 11.137], [3.594, 10.123, 8.242], [2.75, 7.057, 5.982], [10.076, 5.7, 13.835], [6.678, 4.43, 10.826], [8.186, 9.84, 10.727], [6.418, 1.572, 5.242], [9.166, 7.465, 5.388], [4.565, 2.329, 17.711], [3.431, 10.082, 6.636], [10.021, 4.987, 5.877], [7.791, 7.989, 6.102], [2.642, 0.963, 6.272], [6.151, 4.342, 5.268], [6.517, 0.387, 7.586], [5.249, 7.783, 10.645], [0.32, 9.76, 11.387], [4.343, 0.092, 9.619], [5.868, 4.542, 12.272], [9.66, 3.036, 7.797], [7.618, 5.65, 10.33], [9.029, 7.041, 8.549], [10.364, 6.546, 6.018], [6.956, 3.012, 5.811], [6.589, 1.735, 8.472], [8.534, 3.008, 5.415], [9.867, 3.431, 6.222], [9.946, 2.536, 17.809], [0.604, 8.889, 12.763], [7.341, 9.453, 5.549], [6.472, 7.774, 23.366], [8.864, 9.523, 21.358], [3.664, 0.774, 23.313], [3.65, 2.416, 15.852], [6.142, 2.524, 21.555], [10.281, 0.77, 21.844], [6.471, 0.774, 23.366], [3.614, 9.525, 21.356], [0.689, 7.622, 18.167], [5.303, 9.983, 14.187], [2.247, 0.82, 19.338], [3.298, 2.632, 19.279], [6.046, 7.98, 17.808], [7.615, 9.523, 22.943], [9.991, 6.017, 18.317], [8.524, 2.623, 19.222], [5.03, 7.774, 21.839], [4.158, 4.312, 16.149], [3.356, 9.544, 19.233], [7.458, 0.758, 19.477], [1.507, 7.567, 12.69], [6.142, 6.023, 21.554], [3.614, 2.525, 21.357], [1.222, 0.771, 23.369], [3.614, 6.027, 21.357], [10.322, 0.156, 16.23], [8.912, 4.275, 23.318], [5.979, 4.176, 17.626], [2.367, 6.021, 22.944], [6.471, 4.275, 23.368], [0.892, 9.522, 21.556], [4.716, 9.544, 17.7], [7.616, 6.023, 22.944], [2.367, 2.522, 22.944], [2.221, 4.389, 19.457], [7.616, 2.523, 22.944], [1.222, 4.272, 23.372], [3.662, 4.274, 23.312], [4.857, 7.859, 19.653], [2.304, 7.771, 19.493], [8.863, 2.525, 21.36], [1.584, 9.753, 15.476], [9.611, 8.815, 17.683], [3.663, 7.774, 23.315], [10.279, 7.772, 21.844], [5.03, 4.275, 21.84], [4.772, 0.743, 19.694], [9.98, 4.049, 19.796], [6.894, 5.151, 16.267], [3.464, 6.062, 19.265], [0.891, 6.022, 21.557], [5.888, 3.221, 13.174], [7.519, 7.58, 19.109], [10.1, 8.028, 19.842], [0.891, 2.522, 21.559], [6.046, 0.774, 18.002], [4.797, 6.322, 17.64], [1.756, 9.466, 17.611], [1.223, 7.772, 23.369], [2.368, 9.52, 22.943], [10.279, 4.271, 21.845], [-0.067, 9.416, 14.18], [8.912, 7.774, 23.318], [8.913, 0.772, 23.316], [4.765, 4.295, 19.531], [8.612, 9.492, 19.269], [5.031, 0.775, 21.841], [0.614, 4.269, 18.047], [6.142, 9.525, 21.553], [2.152, 6.101, 17.564], [8.863, 6.026, 21.359], [7.101, 2.495, 17.694], [0.23, 7.415, 15.915], [2.05, 5.699, 14.697], [10.665, 4.69, 16.173], [2.383, 0.93, 15.758], [0.74, 0.945, 17.929], [6.791, 6.219, 14.803], [3.466, 6.18, 15.941], [3.98, 6.897, 10.126], [7.488, 4.524, 19.083], [2.943, 8.235, 15.395], [3.543, 1.675, 13.369], [7.273, 9.675, 17.435], [9.126, 8.934, 15.792], [0.184, 6.122, 12.017], [8.542, 6.005, 19.452], [5.45, 1.716, 15.527], [10.007, 0.593, 19.557], [5.03, 6.958, 14.939], [6.679, 5.672, 13.107], [4.182, 8.478, 13.83], [5.549, 1.329, 13.542], [2.011, 2.667, 17.572], [7.552, 7.718, 15.655]]}, "run_times": ["melt and quench of 2 cells with the learned potential PET-MAD, 64 runs (167 atoms): 2,105 to 6,058 s each on 4 vCPUs (AMD EPYC, Intel Xeon).", "r²SCAN relaxation, 128 runs (167 atoms): 113 to 1,350 s each on 16 vCPUs (AMD EPYC, Intel Xeon).", "HSE06 single point, 4 runs (167 atoms): 551 to 1,048 s each on 16 vCPUs (Intel Xeon)."]}